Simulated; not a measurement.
{"formula": "AuZn7", "space_group": "Fm-3m", "property": "plasma frequency and Fermi velocity", "method": {"name": "r²SCAN", "program": "The DFT code and BoltzTraP2 26.3.1", "known_error": "In our tests on 28 metals, its plasma frequencies missed the measured ones by 13% in the median and were mostly too high, most of all in the magnets Fe and FeSn, at 1.7 and 2.6 times the measured."}, "notes": ["BoltzTraP2 interpolated the bands from 165 irreducible k-points. The sums over the Fermi surface are at 300 K, without spin–orbit coupling. The plasma frequency is Drude's, unscreened. All electrons are taken to have one mean free path λ, which isn't calculated. Correlations that make electrons heavier are left out."], "values": {"plasma_frequency_eV": 8.84, "rms_fermi_velocity_1e5_m_per_s": 11.8, "resistivity_times_mean_free_path_1e-16_ohm_m2": 8.07}, "structure": {"cell": {"a": 7.761}, "sites": [["Au", "4a", 0, 0, 0], ["Zn", "4b", 0.5, 0.5, 0.5], ["Zn", "24d", 0, 0.25, 0.25]], "relaxed_in": "r²SCAN", "starting_structure": "a calculated one from the Alexandria database"}, "ground_state": {"method": "r²SCAN", "program": "dft", "energy_above_hull_meV_per_atom": 58, "magnetic_order": "none"}, "notes_on_the_results": {"notes": ["On their own k-mesh, these sums have 0.31 states per eV and atom at the Fermi level."]}, "run_times": {"this_property": ["r²SCAN single point with band energies, 3 runs (8 atoms, 7×7×7 k-mesh): from 9 s (bands at 35 k-points) to 17 s (bands at 165 k-points) on 4 vCPUs (AMD EPYC), summing to 36 s.", "r²SCAN single point with band energies, 2 runs (8 atoms, 7×7×7 k-mesh, bands at 320 k-points): 12 s each on 16 vCPUs (AMD EPYC).", "BoltzTraP2, band interpolation and Boltzmann transport, 3 runs (8 atoms, 7 bands): from 10 s (72 irreducible k-points) to 13 s (165 irreducible k-points) on 4 vCPUs (Intel Xeon), summing to 34 s.", "Together these used 11 vCPU-minutes."]}}